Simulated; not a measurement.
{"subject": "CdTe with As on 3.12% of the Te sites (4.5×10²⁰ cm⁻³)", "series": ["Dopants on 3.12% of the Te sites of CdTe (4.5×10²⁰ cm⁻³)", "As on Te in CdTe"], "host": {"name": "CdTe", "space_group": "F-43m", "conventional_vectors_ang": {"a": [6.517, 0.0, 0.0], "b": [0.0, 6.517, 0.0], "c": [0.0, 0.0, 6.517]}, "about": "Its lattice was relaxed beforehand in our DFT code, with r²SCAN+rVV10.", "conduction_edge_at": "Γ", "valence_edge_at": "Γ"}, "cell": {"about": "One neutral dopant in a periodic cell with the undoped lattice, so the dopants form an ordered array, all of them substitutional, with no pairs, clusters or compensating defects. It doesn't show whether so much can be dissolved, or how much of it would be active in a real sample. In particular, one neutral dopant can't form a negative DX centre by taking another's electron.", "formula": "Cd32Te31As", "nearest_dopants_apart_ang": 13.0, "vectors_ang": [[13.034, 0.0, 0.0], [0.0, 13.034, 0.0], [0.0, 0.0, 13.034]]}, "structure": {"method": "r²SCAN in VASP 6.6.1 (our patched build), on a k-mesh of 3×3×3, through Γ, with our own optimiser. PBEsol first relaxed 6 starts with no symmetry in a cell of 64 atoms: the dopant on its site, with its neighbours moved out or in, with a bond broken in either of two ways, and shaken. r²SCAN then relaxed the lowest few there, each with the symmetry that it nearly had, and the best once more with no symmetry and a bond stretched. A form with less symmetry is taken only if it's lower by about 0.03 eV. In r²SCAN, a dopant whose valence differs from the replaced atom's began with a moment, and unless one is given lost it, or was lower without it. A hybrid's own relaxation, which wasn't run, might trap a carrier that this leaves free.", "site": "Te site, beside 4 Cd", "point_group": "-43m", "keeps_the_site's_symmetry": true, "dopant's_move_ang": 0.0, "bonds_ang": ["Cd 2.584", "Cd 2.584", "Cd 2.584", "Cd 2.584"], "the_replaced_atom's_bonds_ang": ["Cd 2.822", "Cd 2.822", "Cd 2.822", "Cd 2.822"], "atoms_near_the_dopant_ang": ["As 0.000 0.000 0.000", "Cd -1.492 -1.492 -1.492", "Cd -1.492 1.492 1.492", "Cd 1.492 -1.492 1.492", "Cd 1.492 1.492 -1.492"]}, "lattice_strain": {"method": "r²SCAN in VASP 6.6.1 (our patched build): the doped cell's stress, less the undoped cell's and corrected for the plane waves' cutoff and the forces left on its atoms, over the host's stiffness. This is the strain that would free the cell, to first order, averaged over the dopant's orientations. It includes the free carriers' own effect. The bands below are at the undoped lattice, and the gap's further change is the undoped host's under this strain, in r²SCAN.", "known_error": "Against measured lattices, for 17 dopants in Si, Ge, diamond, GaAs, GaSb and two oxides, the median error in the strain over the dopants' density was 0.25 Å³, or 9%, with every sign right, which passed our check. In those oxides, Nb's in SrTiO₃ was 1% too large, and Sn's in In₂O₃ 37% too small. It has no layered host.", "mean_linear_strain_percent": -0.246, "linear_strain_over_the_dopants'_density_ang3": -5.45, "gap's_further_change_eV": 0.024}, "bands": {"method": "Each method is a self-consistent run in VASP 6.6.1 (our patched build) on the structure above, with a Gaussian smearing of 0.08 eV and no spin–orbit coupling. Our own script unfolds its orbitals by projecting them on the host's Bloch states. A doped cell's band edge is where most of the weight of the host's edge state has gone, so the dopant's own states may lie in the gap beyond it. Where the dopant splits degenerate states, an edge or valley is the mean of those that fold onto one k-point of the cell. Changes are from the same cell with no dopant, and an edge's own shift is against the mean potential at the cores of the host's atoms beyond the dopant's neighbours. A share on an atom is that of the weight within all the atoms' spheres. Carriers count as free where over half of their orbital (or 35%, if that gives a whole number of them) lies on the host's few states nearest the edge, or nearly all on its nearest dozen, and the edge itself holds some. Two filled orbitals that share one such state evenly count as one. The plane waves reach 330 eV, with the PAW files As_GW, Cd_GW and Te_GW. The undoped host's Fermi surface for that many carriers comes from fine k-meshes of its primitive cell, in the same method, at 0 K, and gives the rigid bands' values. The unfolded band's shift and slope at 4 pairs of k-points then give the values with the dopant, and those with the same carriers in a uniform background in its place. Those points lie away from the array's Bragg planes, on HSE06's surface for the nearest of 0.5, 1, 2 or 3 carriers in the cell. An ordered array also slows an orbital just by mixing in the host's states that it folds nearby, as a random alloy wouldn't. So the slope is divided by that which the same mixture of up to 14 of the nearest would have in the rigid bands. The Fermi level and the edges keep the array's repulsion between those states, except among nearly level ones, whose mean is taken. The optical mass is ne²/ε₀ωp², with ωp unscreened, so a measured plasma edge lies lower by about √ε∞. It has no enhancement by phonons. None of these functionals has the carriers' dynamical screening, which narrows a real doped crystal's gap, and only the hybrid has part of their exchange. The absorption edge is the lowest vertical transition that the carriers don't block, whether or not it's allowed, with no excitons or band tails. The band that holds no carriers is taken to shift as its edge does. The array folds host states near the valence edge onto each other, and the dopant's self-consistent potential mixes them. The scattering potential is the root-mean-square matrix element between those that first become nearly level, about 0.18 eV from the edge and 0.48 Å⁻¹ apart, times the cell's volume. Where a second band is nearly level at the same wavevector, the mean includes the element with it too, which may be zero by symmetry. In the Born approximation the rate of scattering between them goes as its square. It isn't a mobility, and says nothing of scattering between other states. It's left out where the dopant mixes them strongly with further levels.", "known_error": "The masses missed our check against measured plasma energies: for 10 pairs of host and dopant, HSE06's median error was 32%, and the meta-GGAs' 19 to 34%. In HSE06, Mo in In₂O₃ got no mass, and counts as a miss. P in Ge was within 1%, Sn in In₂O₃ about 10% too light, C in GaAs 45% too heavy, and Nb in SrTiO₃ 65% too light. Two labs' masses for Al in ZnO themselves differ by a factor of 1.8. The rise of the absorption edge, or of the Fermi level over the valence edge, missed our check: for 10 donors in oxides and GaN, HSE06's was always above the measured one, by a median of 0.24 eV, or 82%, and the meta-GGAs' by 0.23 to 0.29 eV. It had the right order in 39 of the 41 pairs of one lab's samples that differ by over 0.05 eV. The gap's narrowing by carriers missed our check: for Si in β-Ga₂O₃ and Zn in GaAs, HSE06 gave only about 12% of that inferred from measurements, and the meta-GGAs about 5%. In our tests on F in ZnO and Al in Si, a cutoff of 620 eV with finer grids moved the meta-GGAs' change of gap, Fermi level and mass by at most 1%. For Al in 54 atoms of Si, a finer k-mesh moved HSE06's by 3%, 1% and under 1%. The array's shape matters. For 147 dopants in two shapes of cell, scaled to one concentration, r²SCAN's change of gap differed by a median of 0.012 eV (28% of it), and for one in ten by over 0.04 eV, or more than its own size. Between two shapes of cell, for 120 donors and acceptors in r²SCAN, the dopant's effect on the Fermi level differed by a median of 0.006 eV (2% of its depth), and for one in ten by over 0.04 eV (9%). Its effect on the mass differed by under 4% of the mass for nine in ten. ", "HSE06, a screened hybrid": {"k_mesh": "2×2×2, shifted off Γ", "spin": "It was run without spin.", "outcome": "Each dopant gives 1 free hole to the host's valence band, or 4.5×10²⁰ cm⁻³.", "undoped_gap_eV": 1.543, "gap_change_eV": -0.076, "conduction_edge": {"shift_eV": 0.016, "weight_kept_percent": 100, "on_the_dopant_percent": 1.6}, "valence_edge": {"shift_eV": 0.093, "weight_kept_percent": 95, "on_the_dopant_percent": 5.3}, "free_holes": {"with_the_dopant": {"fermi_level_below_the_valence_edge_eV": 0.121, "fermi_level_below_the_conduction_edge_eV": 1.588, "absorption_edge's_rise_eV": 0.154, "optical_mass_in_electron_masses": 0.589, "unscreened_plasma_energy_eV": 1.03}, "undoped_in_a_uniform_background": {"gap_change_eV": 0.0, "fermi_level_below_the_valence_edge_eV": 0.133, "absorption_edge's_rise_eV": 0.243, "optical_mass_in_electron_masses": 0.582, "unscreened_plasma_energy_eV": 1.03}, "undoped_with_rigid_bands": {"fermi_level_below_the_valence_edge_eV": 0.131, "absorption_edge's_rise_eV": 0.241, "optical_mass_in_electron_masses": 0.584, "unscreened_plasma_energy_eV": 1.03, "states_at_the_fermi_level_per_eV_cm3": 5.2e+21}}, "band_at_the_fermi_surface": {"slope_over_the_undoped_band's": 0.99, "at_each_pair_of_k_points": [0.99, 1.0, 1.0, 0.99], "with_only_the_seven_nearest_put_down_to_the_array": 0.96, "with_the_array's_own_slowing": 0.9, "weight_kept_percent": 87, "on_the_dopant_percent": 7.0, "mostly_in_its_shell": "p", "on_the_replaced_atom_when_undoped_percent": 2.7}, "scattering_potential_for_holes_eV_ang3": 80.0}, "r²SCAN, a meta-GGA": {"k_mesh": "6×6×6, shifted off Γ", "spin": "It was run without spin.", "outcome": "Each dopant gives 1 free hole to the host's valence band, or 4.5×10²⁰ cm⁻³.", "undoped_gap_eV": 1.208, "gap_change_eV": -0.057, "conduction_edge": {"shift_eV": 0.018, "weight_kept_percent": 100, "on_the_dopant_percent": 1.5}, "valence_edge": {"shift_eV": 0.075, "weight_kept_percent": 95, "on_the_dopant_percent": 5.3}, "free_holes": {"with_the_dopant": {"fermi_level_below_the_valence_edge_eV": 0.114, "fermi_level_below_the_conduction_edge_eV": 1.265, "absorption_edge's_rise_eV": 0.164, "optical_mass_in_electron_masses": 0.615, "unscreened_plasma_energy_eV": 1.01}, "undoped_in_a_uniform_background": {"gap_change_eV": 0.014, "fermi_level_below_the_valence_edge_eV": 0.126, "absorption_edge's_rise_eV": 0.247, "optical_mass_in_electron_masses": 0.607, "unscreened_plasma_energy_eV": 1.01}, "undoped_with_rigid_bands": {"fermi_level_below_the_valence_edge_eV": 0.126, "absorption_edge's_rise_eV": 0.234, "optical_mass_in_electron_masses": 0.604, "unscreened_plasma_energy_eV": 1.02, "states_at_the_fermi_level_per_eV_cm3": 5.4e+21}, "rigid_bands'_change_with_spin_orbit_coupling": {"fermi_level's_depth_eV": 0.107, "optical_mass_percent": 9}}, "band_at_the_fermi_surface": {"slope_over_the_undoped_band's": 0.98, "at_each_pair_of_k_points": [0.98, 0.99, 0.99, 0.98], "with_only_the_seven_nearest_put_down_to_the_array": 0.95, "with_the_array's_own_slowing": 0.89, "weight_kept_percent": 87, "on_the_dopant_percent": 7.0, "mostly_in_its_shell": "p", "on_the_replaced_atom_when_undoped_percent": 2.6}, "scattering_potential_for_holes_eV_ang3": 74.0}, "TASK, a meta-GGA made for band gaps": {"k_mesh": "6×6×6, shifted off Γ", "spin": "It was run without spin.", "outcome": "Each dopant gives 1 free hole to the host's valence band, or 4.5×10²⁰ cm⁻³.", "undoped_gap_eV": 1.981, "gap_change_eV": -0.066, "conduction_edge": {"shift_eV": 0.018, "weight_kept_percent": 100, "on_the_dopant_percent": 1.5}, "valence_edge": {"shift_eV": 0.084, "weight_kept_percent": 94, "on_the_dopant_percent": 6.0}, "free_holes": {"with_the_dopant": {"fermi_level_below_the_valence_edge_eV": 0.113, "fermi_level_below_the_conduction_edge_eV": 2.028, "absorption_edge's_rise_eV": 0.145, "optical_mass_in_electron_masses": 0.625, "unscreened_plasma_energy_eV": 0.998}, "undoped_in_a_uniform_background": {"gap_change_eV": 0.016, "fermi_level_below_the_valence_edge_eV": 0.127, "absorption_edge's_rise_eV": 0.242, "optical_mass_in_electron_masses": 0.613, "unscreened_plasma_energy_eV": 1.01}, "undoped_with_rigid_bands": {"fermi_level_below_the_valence_edge_eV": 0.127, "absorption_edge's_rise_eV": 0.226, "optical_mass_in_electron_masses": 0.61, "unscreened_plasma_energy_eV": 1.01, "states_at_the_fermi_level_per_eV_cm3": 5.4e+21}}, "band_at_the_fermi_surface": {"slope_over_the_undoped_band's": 0.98, "at_each_pair_of_k_points": [0.97, 0.98, 0.98, 0.97], "with_only_the_seven_nearest_put_down_to_the_array": 0.94, "with_the_array's_own_slowing": 0.87, "weight_kept_percent": 85, "on_the_dopant_percent": 8.0, "mostly_in_its_shell": "p", "on_the_replaced_atom_when_undoped_percent": 2.6}, "scattering_potential_for_holes_eV_ang3": 84.0}, "LAK, a meta-GGA made for gaps and bonding": {"k_mesh": "6×6×6, shifted off Γ", "spin": "It was run without spin.", "outcome": "Each dopant gives 1 free hole to the host's valence band, or 4.5×10²⁰ cm⁻³.", "undoped_gap_eV": 1.41, "gap_change_eV": -0.059, "conduction_edge": {"shift_eV": 0.02, "weight_kept_percent": 100, "on_the_dopant_percent": 1.5}, "valence_edge": {"shift_eV": 0.079, "weight_kept_percent": 94, "on_the_dopant_percent": 5.6}, "free_holes": {"with_the_dopant": {"fermi_level_below_the_valence_edge_eV": 0.113, "fermi_level_below_the_conduction_edge_eV": 1.464, "absorption_edge's_rise_eV": 0.159, "optical_mass_in_electron_masses": 0.622, "unscreened_plasma_energy_eV": 1.0}, "undoped_in_a_uniform_background": {"gap_change_eV": 0.007, "fermi_level_below_the_valence_edge_eV": 0.125, "absorption_edge's_rise_eV": 0.238, "optical_mass_in_electron_masses": 0.612, "unscreened_plasma_energy_eV": 1.01}, "undoped_with_rigid_bands": {"fermi_level_below_the_valence_edge_eV": 0.126, "absorption_edge's_rise_eV": 0.231, "optical_mass_in_electron_masses": 0.61, "unscreened_plasma_energy_eV": 1.01, "states_at_the_fermi_level_per_eV_cm3": 5.5e+21}}, "band_at_the_fermi_surface": {"slope_over_the_undoped_band's": 0.98, "at_each_pair_of_k_points": [0.98, 0.98, 0.98, 0.98], "with_only_the_seven_nearest_put_down_to_the_array": 0.95, "with_the_array's_own_slowing": 0.89, "weight_kept_percent": 87, "on_the_dopant_percent": 7.4, "mostly_in_its_shell": "p", "on_the_replaced_atom_when_undoped_percent": 2.6}, "scattering_potential_for_holes_eV_ang3": 76.0}, "agreement": "The methods agree on the number of free carriers. At the undoped lattice the gap narrows in HSE06, r²SCAN, TASK and LAK. Against the rigid bands', the optical mass changes by no more than 8% in HSE06, r²SCAN, TASK and LAK."}, "run_times": ["PBEsol relaxation of a doped cell in VASP, 6 runs (64 atoms): 353 to 1,644 s each on 8 vCPUs (AMD EPYC).", "r²SCAN relaxation of a doped cell in VASP, 2 runs (64 atoms): 592 to 3,065 s each on 32 vCPUs (AMD EPYC).", "r²SCAN bands of the doped cell in VASP (64 atoms): 1,078 s on 32 vCPUs (AMD EPYC).", "r²SCAN stress of the doped cell in VASP (64 atoms): 1,117 s on 32 vCPUs (AMD EPYC).", "r²SCAN stress of the undoped cell in VASP (64 atoms): 1,179 s on 32 vCPUs (AMD EPYC).", "r²SCAN bands of the undoped cell in VASP (64 atoms): 1,021 s on 32 vCPUs (AMD EPYC).", "r²SCAN bands of the undoped cell with carriers in a uniform background in VASP (64 atoms): 1,431 s on 32 vCPUs (Intel Xeon).", "TASK bands of the doped cell in VASP (64 atoms): 1,103 s on 32 vCPUs (Intel Xeon).", "TASK bands of the undoped cell in VASP (64 atoms): 890 s on 32 vCPUs (AMD EPYC).", "TASK bands of the undoped cell with carriers in a uniform background in VASP (64 atoms): 1,110 s on 32 vCPUs (AMD EPYC).", "LAK bands of the doped cell in VASP (64 atoms): 1,151 s on 32 vCPUs (AMD EPYC).", "LAK bands of the undoped cell in VASP (64 atoms): 1,270 s on 32 vCPUs (AMD EPYC).", "LAK bands of the undoped cell with carriers in a uniform background in VASP (64 atoms): 997 s on 32 vCPUs (Intel Xeon).", "HSE06 bands of the doped cell in VASP (64 atoms): 7,297 s on 32 vCPUs (Intel Xeon).", "HSE06 bands of the undoped cell in VASP (64 atoms): 6,530 s on 32 vCPUs (Intel Xeon).", "HSE06 bands of the undoped cell with carriers in a uniform background in VASP (64 atoms): 6,191 s on 32 vCPUs (Intel Xeon)."]}